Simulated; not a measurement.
{"formula": "Ta2NbAu", "space_group": "Cmmm", "property": "orbital make-up of the electronic states", "method": {"name": "r²SCAN, with Löwdin's projections of the states", "program": "our DFT code", "known_error": "In our tests on 61 crystals, our DFT code and VASP agreed within 0.05 eV on a centre and 1 point on a share nine times in ten, but another choice of orbitals often changes a share by 10 to 60% of itself, and typically moves a centre by 0.1 eV, or by 0.3 for an early metal's d and 0.7 for a metal's p."}, "notes": ["Our DFT code projects the states on free atoms' orbitals, made orthogonal by Löwdin's method, and our own script averages over energy, so counts and shares are approximate.", "A shell's centre is the mean energy of the middle 80% of its filled states, over all its element's atoms, and its marks are the means around their 10% and 90% points. Its count includes its share of the bonds, so a formally empty shell has one too.", "Energies are from the Fermi level, and states are counted down to −12 eV, or −17 for Ta 5d and Nb 4d. A shell may have gaps between its marks, so its centre is a mean and needn't be a level. Weight in a distant band can pull a mark far out, and the centre too.", "Densities of states are of both spins, and are converged to about 5%, except beside narrow peaks and in dips. Those at the Fermi level are averaged over about 0.1 eV, so beside a steep edge they take in its tail.", "The rest of the states lies in shells that aren't named, such as most elements' outer s, or in no orbital, as between the atoms. Most metals' empty p shells aren't projected on, so their neighbours' counts and shares take in part of that weight.", "These states are calculated without spin–orbit coupling, which would split Au 5d and Ta 5d."], "values": {"filled_shells": {"Ta 5d": {"electrons_per_atom": 4.0, "centre_eV": -1.88, "lower_mark_eV": -4.9, "upper_mark_eV": -0.4}, "Nb 4d": {"electrons_per_atom": 4.2, "centre_eV": -1.81, "lower_mark_eV": -3.4, "upper_mark_eV": -0.4}, "Au 5d": {"electrons_per_atom": 9.5, "centre_eV": -5.32, "lower_mark_eV": -6.7, "upper_mark_eV": -3.1}}, "states_at_the_fermi_level_per_eV_per_atom": 0.7, "mean_states_per_eV_per_atom_in_ranges_from_the_fermi_level": {"−1.5 to 0 eV": 1.13, "−0.3 to 0 eV": 0.88, "0 to 0.3 eV": 0.62, "0 to 1.5 eV": 0.59}, "shares_at_the_fermi_level_percent": {"Ta 5d": 55, "Nb 4d": 25, "Au 5d": 4, "the rest": 17}, "states_at_the_fermi_level_per_eV_per_atom_of_its_element": {"Ta 5d": 0.76, "Nb 4d": 0.69, "Au 5d": 0.11}}, "structure": {"cell": {"a": 3.479, "b": 4.43, "c": 9.19}, "sites": [["Ta", "4k", 0, 0, 0.252], ["Nb", "2b", 0.5, 0, 0], ["Au", "2c", 0.5, 0, 0.5]], "relaxed_in": "r²SCAN", "starting_structure": "a calculated one from the Alexandria database"}, "ground_state": {"method": "r²SCAN", "program": "our DFT code", "energy_above_hull_meV_per_atom": 70, "magnetic_order": "none"}, "notes_on_the_results": {"notes": ["Within 1.5 eV of the Fermi level the density of states, per eV and atom and averaged over about 0.1 eV, is highest (1.31) at −1.20 eV. Within 1.5 eV of the Fermi level it is lowest (0.36) at the upper end of that range."]}, "run_times": {"this_property": ["Our DFT code, r²SCAN single point with density of states (4 atoms, 676 k-points, 4,032-point k-mesh for the density of states): 64 s on 4 vCPUs (Intel Xeon)."]}}